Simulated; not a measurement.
{"formula": "Sc5Mg2Pd2Au", "space_group": "P4/mbm", "property": "optical response and colour of a metal", "method": {"name": "r²SCAN", "program": "dft", "known_error": "In our tests on 21 metals, its reflectance near 633 nm missed the measured one by 4 percentage points in the median, but by 19 to 28 in copper, TiN and AuAl₂, and in an earlier test by 38 in VN."}, "notes": ["The spectrum is that of independent particles, without local fields or spin–orbit coupling. The free electrons' damping isn't calculated, but taken as 0.1 eV. The transitions between bands are smeared by 0.1 eV, and their lifetimes, which would smooth peaks and dips, are left out.", "A reflectance is a flat surface's at normal incidence, and the colour is that of its mirror reflection in daylight. They and ε are means over polarisations. The film is free-standing and has that mean ε, and the sunlight is AM1.5G. The sphere is far smaller than the wavelength, and a value for a range is a mean over photon energy. The dip is the lowest clear local minimum from 390 to 750 nm, and its place is only rough.", "The lowest plasmon is taken as the first energy at which ε₁ rises through zero with an ε₂ under 2, or under 5 if that zero is sharp. The strongest peak of energy loss can lie far higher. Over 8 eV ε₁ often grazes zero, so the plasmon can be many eV wide, and another zero could have counted. Its energy hasn't been tested against measurement."], "values": {"unscreened_plasma_energy_of_free_electrons_eV": 2.77, "least_unscreened_plasma_energy_over_polarisations_eV": 2.37, "polarisation_of_plasmon_and_onset": "along c", "lowest_plasmon_eV": 11.9, "interband_onset_eV": null, "reflectance_percent": {"450 nm": 53, "550 nm": 55, "633 nm": 59, "650 nm": 59}, "permittivity_at_633_nm": {"ε1": -6.1, "ε2": 17}, "dip_in_reflectance": {"wavelength_nm": 740, "reflectance_percent": 55}, "interband_ε2": {"0.5 eV": 78, "0.75 eV": 57, "1 eV": 37, "1.25 eV": 22, "1.5 eV": 18, "2 eV": 16, "3 eV": 7.2, "5 eV": 10}, "plasmonic_quality_−ε1/ε2_at_633_nm": 0.36, "colour_CIELAB": {"L*": 79, "a*": 1, "b*": 3, "C*": 4}, "sunlight_absorbed_by_an_opaque_piece_percent": 40, "daylight_through_a_10_nm_film_percent": 31, "width_of_hyperbolic_range_eV": 0.0, "absorption_of_a_small_sphere_in_water_um2_per_um3": {"400 to 700 nm": 25, "700 to 1350 nm": 6.4}, "mean_interband_ε2_from_800_to_2500_nm": 40}, "structure": {"cell": {"a": 11.257, "c": 3.379}, "sites": [["Sc", "2c", 0, 0.5, 0.5], ["Sc", "8j", 0.069, 0.1959, 0.5], ["Mg", "4g", 0.174, 0.674, 0], ["Pd", "4g", 0.3679, 0.8679, 0], ["Au", "2a", 0, 0, 0]], "relaxed_in": "r²SCAN", "starting_structure": "a calculated one from the Alexandria database"}, "ground_state": {"method": "r²SCAN", "program": "dft", "energy_above_hull_meV_per_atom": 43, "magnetic_order": "none"}, "notes_on_the_results": {"notes": ["The free electrons' plasma energy is 2.77 eV (2.4 across c and 3.4 along c). The plasmon is given for light polarised along c, where the crystal conducts best. That polarisation's ε₁ first rises through zero at 4.06 eV, but with an ε₂ of 7.3 that is too damped to count as a plasmon. The lowest zero that is sharp, or has little loss, is the plasmon at 11.90 eV.", "Up to 8 eV, the mean ε₂ of the transitions between bands has a local peak of 10 at 4.9 eV. For light polarised along c, the ε₂ of the transitions between bands is already over 1 at 0.3 eV, the lowest energy that is looked at, so no onset is given. A clear window, in which it stays under 1 just above the plasmon, is looked for only where the plasmon lies under 5 eV.", "Between 0.5 and 5 eV, a small sphere of it in water absorbs with its most prominent peak at 3.00 eV, where its cross-section for each volume is 47 μm² per μm³ and ε is −2.3 + 5.5i. The sphere's plasmon needs ε₁ near −3.5 and a small ε₂.", "From 3.45 eV to 4.05 eV, ε₁ is negative for one polarisation and positive for another. But to count as hyperbolic it has to be larger in size than ε₂ in both, and no such range is 0.05 eV wide. Within that stretch it comes nearest at 3.72 eV, where ε is 1.1 + 5.6i across c and −0.73 + 7.7i along c."]}, "run_times": {"this_property": ["r²SCAN single point with independent-particle optics (20 atoms, 144 k-points, 72-point k-mesh for the optics, 326 bands, k·p interpolation between the k-points): 5.7 min on 4 vCPUs (Intel Xeon)."]}}